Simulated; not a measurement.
{"formula": "Ta6NbRu3", "space_group": "P2_1/m", "property": "electric field gradients and quadrupole couplings", "method": {"name": "r²SCAN", "program": "dft", "known_error": "In our tests on 74 crystals, 83 quadrupole couplings of various elements lay typically 10% from the measured ones, and within 25% four times in five, though small ones can be far off."}, "notes": ["The gradients are for atoms at rest. Vzz is the tensor's principal value of largest size. A coupling is the size of eQVzz/h, for the isotope's tabulated quadrupole moment Q (Stone, IAEA, INDC(NDS)-0833, 2021). A site's number counts its element's sites in the structure's order.", "Spin–orbit coupling is left out, which can move the gradients at and beside Ta. In our tests it moved some heavy elements' by next to nothing, and Bi's in Bi₂Se₃ by over half."], "values": {"sites": {"Ta1": {"Vzz_1e21_V_per_m2": 1.91, "asymmetry": 0.19, "isotope": "181Ta", "quadrupole_coupling_size_MHz": 146, "highest_NQR_line_MHz": 31.2}, "Ta2": {"Vzz_1e21_V_per_m2": -1.57, "asymmetry": 0.75, "isotope": "181Ta", "quadrupole_coupling_size_MHz": 120, "highest_NQR_line_MHz": 24.3}, "Ta3": {"Vzz_1e21_V_per_m2": 9.58, "asymmetry": 0.1, "isotope": "181Ta", "quadrupole_coupling_size_MHz": 734, "highest_NQR_line_MHz": 157}, "Ta4": {"Vzz_1e21_V_per_m2": -3.89, "asymmetry": 0.21, "isotope": "181Ta", "quadrupole_coupling_size_MHz": 298, "highest_NQR_line_MHz": 63.7}, "Ta5": {"Vzz_1e21_V_per_m2": -1.71, "asymmetry": 0.34, "isotope": "181Ta", "quadrupole_coupling_size_MHz": 131, "highest_NQR_line_MHz": 27.8}, "Ta6": {"Vzz_1e21_V_per_m2": 3.33, "asymmetry": 0.31, "isotope": "181Ta", "quadrupole_coupling_size_MHz": 256, "highest_NQR_line_MHz": 54.2}, "Nb": {"Vzz_1e21_V_per_m2": 9.85, "asymmetry": 0.02, "Vzz_axis": "at 53° to its shortest bond (to Ta)", "isotope": "93Nb", "quadrupole_coupling_size_MHz": 76.2, "highest_NQR_line_MHz": 12.7}, "Ru1": {"Vzz_1e21_V_per_m2": -4.08, "asymmetry": 0.24, "isotope": "101Ru", "quadrupole_coupling_size_MHz": 45.4, "highest_NQR_line_MHz": 13.5}, "Ru2": {"Vzz_1e21_V_per_m2": -0.97, "asymmetry": 0.41, "isotope": "101Ru", "quadrupole_coupling_size_MHz": 10.8, "highest_NQR_line_MHz": 3.14}, "Ru3": {"Vzz_1e21_V_per_m2": -8.22, "asymmetry": 0.0, "isotope": "101Ru", "quadrupole_coupling_size_MHz": 91.4, "highest_NQR_line_MHz": 27.4}}}, "structure": {"cell": {"a": 7.904, "b": 4.523, "c": 9.588, "beta": 105.47}, "sites": [["Ta", "2e", 0.0491, 0.25, 0.4009], ["Ta", "2e", 0.2452, 0.25, 0.9994], ["Ta", "2e", 0.3476, 0.25, 0.3028], ["Ta", "2e", 0.4463, 0.25, 0.5991], ["Ta", "2e", 0.6549, 0.25, 0.2024], ["Ta", "2e", 0.8532, 0.25, 0.7986], ["Nb", "2e", 0.5491, 0.25, 0.8977], ["Ru", "2e", 0.143, 0.25, 0.6975], ["Ru", "2e", 0.7581, 0.25, 0.4973], ["Ru", "2e", 0.9512, 0.25, 0.1018]], "relaxed_in": "r²SCAN", "starting_structure": "a calculated one from the Alexandria database"}, "ground_state": {"method": "r²SCAN", "program": "dft", "energy_above_hull_meV_per_atom": 24, "magnetic_order": "none"}, "notes_on_the_results": {"notes": ["By Löwdin's projections, Nb's d orbitals hold 4.49 electrons, and dxy + dx²−y² − (dxz + dyz)/2 − dz² is 0.00, with z along the axis of Vzz. These counts move charge from anions to cations, so they compare only between sites with like neighbours, and to about 0.03 electron. A positive imbalance makes Vzz more positive, but uneven p orbitals, which aren't counted, often outweigh it.", "At Ta1, Ta2, Ta3, Ta4, Ta5, Ta6, Ru1, Ru2 and Ru3, a coarser mesh of k-points may change the gradient by up to a quarter, or by 0.04 × 10²¹ V/m² where it is small."]}, "run_times": {"this_property": ["r²SCAN single point with electric field gradients, 2 runs (20 atoms): 24 s (280 k-points) and 27 s (560 k-points) on 16 vCPUs.", "r²SCAN single point (20 atoms, 280 k-points): 23 s on 16 vCPUs (AMD EPYC).", "Together these used 20 vCPU-minutes."]}}